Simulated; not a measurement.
{"formula": "SrTiSiO5", "space_group": "C2/c", "property": "point defect", "of": {"defect": "interstitial H"}, "method": {"name": "r²SCAN supercell at one k-point, searched from several starting structures in PBEsol, corrected for its size, and set against HSE06's band edges", "program": "VASP 6.6.1, with our DFT code for the band edges and the permittivity, and pydefect 0.10.1 for the correction"}, "notes": ["Charges from +1 to −1 were calculated, in a supercell of 80 atoms whose images lie 10.0 Å apart. There, at one mean-value k-point, away from Γ, VASP relaxed eleven defect structures with PBEsol, and then, with r²SCAN, the best at each charge that the defect held. A relaxation stops, often at its first step in the second functional, once it is predicted to gain under 4 meV more in the first or 8 meV in the second, and that gain is counted. One that runs out of steps may have up to 50 meV left. The size correction (after Kumagai and Oba) uses a static permittivity of 15 to over 200 by axis.", "Only its likeliest places were calculated, so a lower one may have been missed. Only the nearest neighbours are listed, so longer bonds may be left out. In such a compound of Ti, HSE06's gap may be too wide as well as too narrow, and the levels' depths err with it. The edges' error also passes into the formation energies of charged states, and of those with a shallow or localised carrier.", "The remaining notes are on the crystal's structure and ground state.", "In a wide-gap oxide of Ti, V, Nb, Ta, Mo or W, the gap in r²SCAN is typically 0 to 15% below the measured edge of absorption, by our tests."], "structure": {"cell": {"a": 6.701, "b": 8.917, "c": 7.115, "beta": 113.64}, "sites": [["Sr", "4e", 0, 0.3314, 0.25], ["Ti", "4a", 0, 0, 0], ["Si", "4e", 0, 0.6858, 0.25], ["O", "4e", 0, 0.0611, 0.25], ["O", "8f", 0.0929, 0.2091, 0.6133], ["O", "8f", 0.1892, 0.4262, 0.9047]], "relaxed_in": "r²SCAN", "starting_structure": "a calculated one from the Alexandria database"}, "values": {"host_band_gap_eV": 4.52, "stable_charges": [1, 0], "further_charges_may_be_stable": true, "transition_levels": [{"charges": "+1/0", "above_valence_band_eV": 3.7, "below_conduction_band_eV": 0.82, "kind": "electron localised at the defect"}], "formation_energy_with_fermi_level_at_valence_band_top_eV": {"+1": -2.43, "0": 1.27, "-1": 6.48}, "formation_energy_with_fermi_level_in_mid_gap_eV": -0.17, "growth_for_these_energies": {"favours_the_defect": "most", "chemical_potentials_from_elements_at_0_K_eV": {"H": -0.71}, "in_equilibrium_with": ["H₂ gas at 1000 K and 1 bar"]}, "unpaired_electrons": {"+1": 0, "0": 1}, "capture_of_a_carrier": {"charge_before": 0, "captures": "hole", "zero_phonon_line_eV": 3.7, "relaxation_energy_eV": 1.0, "mean_phonon_energy_meV": 91, "huang_rhys_factor": 10.9, "classical_barrier_to_nonradiative_capture_eV": 1.83, "emission_peak_if_radiative_eV": 2.7, "emission_width_at_300_K_eV": 0.73}}, "ground_state": {"method": "r²SCAN", "program": "our DFT code", "energy_above_hull_meV_per_atom": 4, "magnetic_order": "none"}, "notes_on_the_results": {"notes": ["Aligned by the mean electrostatic potential, HSE06's valence-band top lies 0.75 eV below r²SCAN's, and its conduction-band bottom 0.45 eV above r²SCAN's, whose gap is 3.31 eV with the supercell's settings. Unless it is said below, a deep level stays put while those edges move, so its depth changes by that edge's shift.", "At the level (+1/0) the electron is localised on a single Ti (one with 6 O neighbours). Its energy is taken from the orbital that it fills, in the distorted cell with that orbital empty, since r²SCAN would spread it out, and moves with the conduction-band bottom from r²SCAN to HSE06. It isn't known whether the defect can turn negative, since no starting structure put a second electron into the first one's distortion.", "At a charge of +1, it has 1 O at 0.98 Å. At a charge of 0 the defect has the localised electron. 88% of its orbital is on one Ti. The Ti's 6 bonds to O, of 1.75 to 2.11 Å, lengthen by between 0.00 and 0.12 Å.", "At a charge of −1 it or the atoms near it can rearrange, but the best such structure that was found misses being stable by 0.69 eV where it comes nearest: it has 1 Si at 1.58 Å.", "At a charge of 0 the defect can capture a hole from the valence-band top, which frees 3.70 eV. The atoms then move, by 2.3 amu^½ Å in mass-weighted distance, and give 1.00 eV to phonons, so the emission peaks at 2.70 eV. Of that relaxation, 0.40 eV is the correction for the cell's size, mostly for the ions' polarisation beyond it. The motion and its forces are only those within the cell. By the forces that set off that motion, the phonons' mean energy is 91 meV, and so the Huang–Rhys factor is 11. That makes the band 0.71 eV wide at half its height in the cold, and 0.73 eV at 300 K. The two states' parabolas cross 1.8 eV up, which is the classical barrier to capture without light. Any error in HSE06's gap passes into these energies. Stiff modes rule the phonons' mean energy, so the Huang–Rhys factor is a lower bound. The hole is taken from its band's edge, though by this method it first traps itself in this crystal, by 0.89 eV, which would lower the zero-phonon line by as much. In our tests in GaN, this method's emission peaks were 0.15 to 0.9 eV too low.", "By this method an electron also traps itself in the perfect crystal, by 0.64 eV, so no more than the rest of its depth binds it to the defect.", "H₂ is taken as no richer than at 1000 K and 1 bar, and all else is at 0 K. Steam and hydrogen's other gaseous compounds are counted only as solids at 0 K, so in a crystal that hydrogen reduces easily the true formation energy is higher. With the Fermi level less than 2.43 eV above the valence-band top its energy is below zero, so it would form until it had pushed the Fermi level back."], "on_the_method": {"known_error": "This sort of defect wasn't checked systematically, but donors' levels deeper than 0.1 eV were 0.4 eV from measured ones on average, and anion vacancies' 0.6 eV; formation energies were 0.5 eV off for Schottky and Frenkel pairs, nearly all in halides, and a like calculation of neutral oxygen vacancies was 0.8 eV off."}}, "run_times": {"this_property": ["Our DFT code, r²SCAN single point (16 atoms, 48 k-points): 9 s on 4 vCPUs (AMD EPYC).", "Our DFT code, HSE06 single point with band energies (16 atoms, 30 k-points, bands at 5 k-points): 71 s on 16 vCPUs (AMD EPYC).", "Our DFT code, r²SCAN single point with band energies (16 atoms, 120 k-points, bands at 4 k-points): 14 s on 4 vCPUs (AMD EPYC).", "Our DFT code, r²SCAN DFPT Γ-point phonons, permittivity and Born charges with their ground state (16 atoms, 48 k-points, further k-points of its own for the field's response): 31 s on 16 vCPUs (AMD EPYC).", "Our DFT code, r²SCAN DFPT Γ-point phonons with their ground state (16 atoms, 192 k-points): 63 s on 16 vCPUs (AMD EPYC).", "pydefect, finite-size charge corrections, 18 runs: 2 to 5 s each on 4 vCPUs (Intel Xeon), summing to 57 s.", "Its runs, timed or not, include those on the perfect crystal, and any on an element, but not those behind its hull of competing phases."]}}